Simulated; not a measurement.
{"material": "amorphous Si₄₉H₂₉N₂₂ at 2.211 g/cm³", "family": "covalent amorphous films", "design": {"base": "Si", "second": "N", "second_percent": 22, "third": "H", "third_percent": 29, "fourth": null, "fourth_percent": 0, "packing": 92}, "nominal_atomic_percent": {"H": 29.0, "N": 22.0, "Si": 49.0}, "method": "One cell of this glass, which learned potentials quenched from the melt and DFT then relaxed. One cell's values scatter about the glass's. Springs hindered gas molecules from forming while it was hot, and where there is Si they also hinder any O from bonding to C or H. The density is an input. So fast a quench leaves far more dangling bonds than a real film has, and the composition may really crystallise or unmix. VASP then calculated the cells in r²SCAN+rVV10 at one k-point, without spin. A cell counts as relaxed if no force is over 0.15 eV/Å. A learned potential proposes how the ions follow a strain or a field, and directions in which it slides are pinned. That can leave one cell's modulus a fifth too high. The moduli are Voigt's averages, an upper bound. Neighbours are counted within 0.4 Å of the sum of their covalent radii but not across four-membered rings, and their means are over the atoms other than hydrogen. The mean bond length averages each kind of bond's median, and leaves out bonds to hydrogen. The formation energy is from the elements' crystals and molecules, whose runs had their own cutoff and k-meshes, with no correction. The electrons' responses are plain r²SCAN's. The spectrum is of independent electrons on a finer mesh, with the empty bands raised by HSE06's shift. The index is at 633 nm, from ε∞ in a finite field, with that spectrum's dispersion. A defect's absorption can pull a cell's index below √ε∞.", "check_against_measurements": {"summary": "Against measurements on deposited films, at their measured densities, this method's mean error, and its root-mean-square error in a change, were: Young's modulus 15% high and 31% (9 cases, and 4 with no value); index 31% high and 76% (10 cases, and 7 with no value); dielectric constant κ 4% low and 23% (13 cases, and 1 with no value). Over amorphous materials of all sorts, they were 1% high and 2% for 50 bond lengths, and 1% high and 13% for 53 coordination numbers. The index did no better than predicting no change. No formation energy or thermal conductivity was compared.", "properties": {"Young's modulus": {"bar": "missed, with an error in a change of 31%, against a bar of 22% and 143% for predicting no change", "least_change_taken_as_resolved": "37%"}, "dielectric constant κ": {"bar": "missed, with an error in a change of 23%, against a bar of 15% and 40% for predicting no change", "least_change_taken_as_resolved": "27%"}, "mean bond length": {"bar": "missed, with an error in a change of 2.7% among films, against a bar of 2% and 22% for predicting no change", "least_change_taken_as_resolved": "4%"}, "mean coordination number": {"bar": "missed, with an error in a change of 13% (15% among films), against a bar of 10% and 69% for predicting no change", "least_change_taken_as_resolved": "17%"}}, "failed": {"refractive index": "an error in a change of 76%, against a bar of 3.5% and 18% for predicting no change"}}, "atoms_in_the_cell": {"H": 37, "N": 27, "Si": 62}, "density_g_per_cm3": 2.211, "youngs_modulus_gpa": 107.426, "mean_coordination": 3.685, "mean_bond_length_angstrom": 2.006, "formation_energy_ev_per_atom": -0.308, "pressure_gpa": 1.583, "static_dielectric_constant": 8.831, "refractive_index": 2.695, "bulk_modulus_gpa": 72.095, "shear_modulus_gpa": 42.914, "electronic_dielectric_constant": 6.424, "hse06_gap_between_levels_at_gamma_ev": 1.465, "failures": [], "structure_from_the_learned_potential": {"cubic_cell_side_angstrom": 11.744, "positions_angstrom": {"H": [[7.256, 0.213, 0.459], [4.516, 0.113, 2.204], [11.241, 4.65, 10.667], [5.355, 11.278, 4.149], [3.475, 4.902, 5.6], [6.878, 1.655, 5.866], [0.623, 3.413, 0.588], [5.726, 3.506, 4.521], [6.011, 7.809, 1.224], [8.262, 7.694, 1.689], [6.143, 9.675, 2.553], [4.53, 9.446, 1.111], [4.036, 2.53, 5.386], [3.434, 2.764, 8.538], [1.054, 7.619, 9.21], [1.381, 4.489, 6.025], [6.008, 7.561, 7.908], [6.449, 1.771, 3.044], [9.191, 9.582, 3.393], [5.407, 3.576, 9.208], [1.124, 4.703, 2.046], [1.904, 10.534, 6.411], [0.6, 4.941, 8.043], [4.035, 8.263, 8.685], [11.016, 5.126, 1.744], [11.587, 2.257, 1.975], [10.761, 1.22, 7.405], [5.216, 0.646, 11.148], [1.972, 7.491, 7.43], [0.621, 6.53, 3.923], [2.995, 5.678, 9.635], [5.389, 2.361, 7.195], [0.775, 9.672, 8.222], [5.659, 6.943, 11.178], [5.226, 5.955, 9.116], [5.921, 11.473, 6.573], [7.675, 9.623, 10.839]], "N": [[5.839, 6.037, 5.807], [8.262, 6.965, 6.753], [7.213, 4.282, 7.47], [9.806, 11.023, 8.494], [9.812, 7.045, 4.198], [9.948, 4.174, 7.168], [11.103, 6.526, 6.329], [9.306, 2.164, 5.199], [7.237, 11.737, 9.567], [8.531, 1.841, 7.933], [5.55, 8.864, 5.073], [4.616, 6.903, 3.31], [8.468, 11.365, 6.102], [9.468, 1.279, 10.502], [7.806, 9.324, 8.138], [11.035, 4.334, 4.524], [7.714, 6.678, 9.529], [9.4, 6.124, 11.674], [8.981, 4.089, 9.747], [8.376, 4.9, 5.014], [10.816, 7.901, 1.659], [9.536, 3.266, 0.644], [10.482, 6.423, 9.078], [10.082, 9.144, 6.223], [7.113, 2.508, 10.937], [7.095, 7.064, 3.582], [8.486, 5.102, 2.298]], "Si": [[0.37, 8.064, 0.435], [5.565, 3.715, 7.757], [6.228, 5.983, 10.199], [9.068, 10.183, 7.201], [0.707, 3.87, 10.933], [2.505, 7.047, 0.678], [7.4, 5.499, 6.277], [9.162, 9.784, 11.445], [11.017, 5.472, 7.702], [8.326, 10.926, 4.381], [3.584, 11.445, 8.776], [7.452, 7.647, 8.108], [1.189, 1.535, 5.458], [8.824, 0.584, 9.08], [3.33, 0.727, 2.867], [1.505, 10.136, 0.545], [2.92, 6.888, 3.014], [6.217, 3.942, 11.376], [11.681, 0.006, 4.175], [6.658, 0.842, 10.996], [11.446, 7.765, 9.787], [8.657, 3.565, 8.133], [8.413, 6.011, 3.708], [3.454, 1.184, 5.165], [9.704, 4.899, 1.142], [10.421, 8.496, 3.235], [1.647, 10.835, 2.773], [3.555, 9.094, 0.05], [5.728, 7.235, 4.595], [9.353, 7.701, 0.713], [9.15, 5.826, 10.002], [4.437, 11.393, 6.624], [1.503, 10.901, 7.805], [5.96, 6.723, 2.223], [9.586, 1.128, 3.785], [2.134, 8.954, 4.238], [2.648, 5.153, 10.99], [11.242, 6.021, 4.692], [0.371, 11.522, 10.85], [10.093, 0.256, 0.093], [3.266, 1.871, 9.735], [3.987, 3.324, 11.546], [11.545, 9.559, 5.007], [4.41, 5.445, 6.623], [6.884, 10.075, 9.417], [3.969, 9.248, 5.776], [2.212, 4.59, 3.05], [10.159, 1.964, 1.678], [10.677, 10.02, 9.687], [3.624, 2.94, 2.112], [9.678, 3.825, 5.452], [0.954, 3.728, 4.81], [0.972, 1.845, 9.801], [6.185, 10.08, 3.979], [8.812, 2.817, 10.914], [5.761, 3.097, 3.1], [9.712, 7.503, 6.04], [4.567, 9.57, 9.73], [0.462, 1.224, 7.62], [8.239, 1.328, 6.298], [3.448, 7.515, 7.302], [6.83, 4.637, 1.763]]}}, "structure_relaxed_by_dft": {"cubic_cell_side_angstrom": 11.744, "positions_angstrom": {"H": [[7.272, 0.257, 0.533], [4.615, 0.166, 2.178], [11.272, 4.639, 10.705], [5.407, 11.222, 4.118], [3.717, 4.604, 5.335], [6.866, 1.792, 5.886], [0.723, 3.34, 0.59], [5.797, 3.543, 4.506], [6.042, 7.873, 1.205], [8.123, 7.569, 1.475], [6.314, 9.63, 2.581], [4.466, 9.455, 1.248], [4.222, 2.404, 5.406], [3.393, 2.784, 8.552], [1.032, 7.618, 9.123], [1.544, 4.527, 6.078], [5.943, 7.526, 7.875], [6.514, 1.847, 2.972], [8.914, 8.944, 2.699], [5.354, 3.648, 9.206], [1.131, 4.722, 2.064], [1.851, 10.444, 6.401], [0.635, 5.002, 8.095], [3.273, 7.523, 8.458], [11.119, 5.124, 1.739], [11.586, 2.344, 2.02], [10.786, 1.155, 7.359], [5.195, 0.733, 11.228], [1.789, 7.062, 6.624], [0.743, 6.568, 4.04], [2.986, 5.569, 9.539], [5.449, 2.3, 7.295], [0.77, 9.676, 8.293], [5.556, 6.916, 11.199], [5.204, 5.955, 9.081], [5.89, 11.362, 6.587], [7.613, 9.696, 11.028]], "N": [[5.889, 5.998, 5.778], [8.251, 6.988, 6.812], [7.226, 4.292, 7.493], [9.757, 11.06, 8.557], [9.873, 7.069, 4.24], [9.974, 4.23, 7.246], [11.092, 6.592, 6.404], [9.347, 2.23, 5.304], [7.231, 0.053, 9.642], [8.532, 1.904, 8.005], [5.612, 8.84, 5.068], [4.722, 6.862, 3.272], [8.353, 11.461, 6.253], [9.488, 1.312, 10.556], [7.707, 9.367, 8.258], [11.133, 4.395, 4.641], [7.668, 6.705, 9.567], [9.463, 6.136, 11.669], [8.97, 4.135, 9.794], [8.451, 4.932, 5.06], [10.842, 7.854, 1.635], [9.574, 3.303, 0.664], [10.456, 6.48, 9.111], [9.907, 9.209, 6.321], [7.135, 2.54, 10.983], [7.181, 7.069, 3.591], [8.579, 5.125, 2.314]], "Si": [[0.418, 8.044, 0.445], [5.582, 3.699, 7.756], [6.172, 6.007, 10.195], [8.915, 10.238, 7.315], [0.743, 3.851, 10.944], [2.57, 7.062, 0.596], [7.434, 5.511, 6.305], [9.124, 9.835, 11.493], [11.041, 5.528, 7.764], [8.409, 11.026, 4.508], [3.634, 11.373, 8.848], [7.375, 7.677, 8.137], [1.29, 1.591, 5.507], [8.805, 0.64, 9.143], [3.408, 0.732, 2.849], [1.517, 10.149, 0.574], [3.031, 6.962, 2.932], [6.236, 3.977, 11.383], [0.024, 0.143, 4.139], [6.648, 0.889, 11.077], [11.454, 7.798, 9.786], [8.67, 3.612, 8.185], [8.491, 6.016, 3.742], [3.541, 1.11, 5.163], [9.794, 4.936, 1.147], [10.262, 8.484, 3.143], [1.735, 10.826, 2.802], [3.607, 9.157, 0.065], [5.795, 7.218, 4.586], [9.348, 7.708, 0.694], [9.123, 5.866, 10.025], [4.403, 11.253, 6.646], [1.553, 10.844, 7.814], [6.082, 6.789, 2.206], [9.594, 1.25, 3.858], [2.099, 8.886, 4.141], [2.673, 5.154, 10.936], [11.322, 6.099, 4.774], [0.368, 11.525, 10.883], [10.099, 0.294, 0.151], [3.284, 1.853, 9.733], [3.994, 3.33, 11.542], [10.517, 10.046, 4.811], [4.424, 5.31, 6.441], [6.764, 10.162, 9.504], [3.945, 9.151, 5.663], [2.254, 4.673, 3.037], [10.151, 2.036, 1.746], [10.64, 10.059, 9.716], [3.644, 2.978, 2.126], [9.755, 3.88, 5.532], [1.066, 3.799, 4.857], [0.972, 1.826, 9.81], [6.305, 10.057, 4.004], [8.831, 2.855, 10.951], [5.804, 3.163, 3.075], [9.699, 7.543, 6.111], [4.574, 9.414, 9.689], [0.481, 1.165, 7.631], [8.203, 1.418, 6.368], [3.21, 7.265, 6.997], [6.915, 4.702, 1.749]]}}, "run_times": ["melt and quenches on learned NEPs in LAMMPS, and an anneal on PET-MAD-S 1.6, 6 runs (125 to 126 atoms): 3,873 to 4,157 s each on 4 vCPUs (Intel Xeon).", "r²SCAN+rVV10 relaxation in VASP, 6 runs (125 to 126 atoms): 758 to 1,359 s each on 16 vCPUs (AMD EPYC, Intel Xeon).", "r²SCAN response to a field in VASP, 3 runs (125 to 126 atoms): 730 to 3,252 s each on 16 vCPUs (AMD EPYC, Intel Xeon).", "r²SCAN+rVV10 force constants in VASP, 3 runs (125 to 126 atoms): 452 to 647 s each on 16 vCPUs (Intel Xeon).", "r²SCAN+rVV10 elastic constants in VASP, 6 runs (125 to 126 atoms): 1,234 to 1,923 s each on 16 vCPUs (AMD EPYC, Intel Xeon).", "HSE06 levels in VASP, 4 runs (125 to 126 atoms): 76 to 172 s each on 16 vCPUs (AMD EPYC).", "r²SCAN optical spectrum in VASP, 4 runs (125 to 126 atoms): 490 to 770 s each on 16 vCPUs (AMD EPYC).", "r²SCAN response to a field in VASP, with no result: 8,712 s on 16 vCPUs (AMD EPYC)."]}